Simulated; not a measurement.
{"formula": "ZrVP", "space_group": "P4/nmm", "property": "relaxed structure and formation energy", "method": {"name": "r²SCAN", "program": "dft", "known_error": "On compounds other than oxides and halides in our tests, it missed measured formation enthalpies by 0.06 eV per atom and volumes by 1.6% on average. Its competing phases and elements may have used any of our builds. Put on one zero, their energies agreed within 0.13 meV per atom in nine of ten, but about one magnetic run in fifty ended in another state."}, "notes": ["A learned potential took the relaxation's first steps, and DFT finished it. No distortion of lower symmetry was looked for, except any that an order of spins or orbitals brings, so the crystal may be unstable against one.", "The hull is built from a list of measured and predicted phases of these elements, in the same method. Most of those were relaxed by a learned potential and then loosely by DFT, which in a few left the potential's cell as it was.", "In our tests the cohesive energies of 22 transition metals missed by 0.4 eV per atom on average, and a compound carries its elements' errors in proportion.", "The states at the Fermi level are averaged over about 0.1 eV.", "The formation energy is relative to ω-Zr (lower in r²SCAN than its usual form), bcc V and black P (measured enthalpies usually start from red P or else from white P, which lies higher)."], "values": {"formation_energy_eV_per_atom": -1.206, "energy_above_hull_meV_per_atom": 12, "cohesive_energy_eV_per_atom": 5.79, "band_gap_eV": 0.0, "states_at_fermi_level_per_eV_per_atom": 0.6, "unenhanced_sommerfeld_coefficient_mJ_per_K2_per_mol_of_atoms": 1.41, "density_g_per_cm3": 6.24, "volume_Å3_per_atom": 15.36, "magnetic_order": "none", "dimensions_of_bonding": 3, "is_polar": false, "nearest_neighbours_Å": {"V–P": 2.49, "Zr–P": 2.68}, "neighbours": {"Zr": "5 P (4 at 2.68 and 1 at 2.81 Å), 4 V at 3.09 Å and 8 Zr (4 at 3.26 and 4 at 3.62 Å)", "V": "4 P at 2.49 Å, 4 V at 2.56 Å and 4 Zr at 3.09 Å [VP₄ tetrahedron, angles 93 to 118°]", "P": "4 V at 2.49 Å and 5 Zr (4 at 2.68 and 1 at 2.81 Å)"}, "lowest_mixture_of_other_formulas": [{"formula": "Zr3P2", "space_group": "Pnma", "share_of_atoms": 0.556, "formation_energy_eV_per_atom": -1.387, "structure_is_by_analogy": true}, {"formula": "V3P", "space_group": "P4_2/n", "share_of_atoms": 0.444, "formation_energy_eV_per_atom": -0.735, "structure_is_from": "the Materials Project"}], "energy_above_that_mixture_meV_per_atom": -108}, "measured": ["Measured on ZrVP (Pnma): volume 15.39 Å³/atom (diffraction)."], "structure": {"origin_choice": 2, "cell": {"a": 3.622, "c": 7.028}, "sites": [["Zr", "2c", 0.25, 0.25, 0.3563], ["V", "2a", 0.75, 0.25, 0], ["P", "2c", 0.25, 0.25, 0.756]], "relaxed_in": "r²SCAN", "before_relaxation": {"source": "a calculated one from the Alexandria database", "space_group": "Pmmn", "origin_choice": 2, "cell": {"a": 3.563, "b": 3.702, "c": 7.047}, "sites": [["Zr", "2a", 0.25, 0.25, 0.1438], ["V", "2b", 0.25, 0.75, 0.5023], ["P", "2a", 0.25, 0.25, 0.7448]]}}, "notes_on_the_results": {"notes": ["The crystal's relaxation began in space group Pmmn with 6 atoms in the primitive cell, and ended within 0.03 Å of the higher symmetry of space group P4/nmm.", "Through its 5 P, Zr shares edges with 8 Zr and 4 V, and corners with 4 Zr (Zr–P–Zr 146°) and 12 V. Through its 4 P, V shares edges with 4 Zr and 4 V, and corners with 12 Zr and 4 V (V–P–V 93°).", "The crystal lies 12 meV per atom above another structure of this formula, a measured one (COD 1534680) in space group Pnma. That structure has a formation energy of −1.218 eV per atom and 15.3 Å³ per atom, and is listed with 12 atoms in its primitive cell. On its own mesh of k-points, that structure's gap is zero in r²SCAN.", "No lower state came from starting with parallel or opposed spins."]}, "run_times": {"relaxation_and_ground_state": ["The learned potential PET-OMat, first guess at the structure, which DFT may not use (6 atoms): 8 s on 4 vCPUs (AMD EPYC).", "r²SCAN single point, 10 runs: from 6 s (6 atoms, 392 k-points, light settings) to 35 s (12 atoms, 196 k-points, spin-polarised, light settings) on 4 vCPUs, summing to 2.3 min.", "r²SCAN single point, 2 runs (12 atoms, 192 k-points, spin-polarised, light settings): 8 to 11 s each on 16 vCPUs (AMD EPYC).", "r²SCAN relaxation (6 atoms, 432 k-points, 7 steps): 19 s on 4 vCPUs (Intel Xeon).", "r²SCAN relaxation (6 atoms, 968 k-points, 6 steps): 11 s on 16 vCPUs (Intel Xeon).", "r²SCAN single point with band energies (6 atoms, 486 k-points, bands at 234 k-points): 12 s on 4 vCPUs (AMD EPYC).", "Together these used 20 vCPU-minutes."]}}